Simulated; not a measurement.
{"material": "amorphous Si₆₀Ca₃₃Al₇ oxynitride with 8% N", "family": "silicate glasses and oxynitrides", "design": {"base": "Si", "second": "Al", "second_percent": 7, "third": "Ca", "third_percent": 33, "fourth": null, "fourth_percent": 0, "nitrogen": 8}, "nominal_atomic_percent": {"Al": 2.72, "Ca": 12.83, "N": 4.89, "O": 56.23, "Si": 23.33}, "method": "One cell of this glass, which learned potentials quenched from the melt and DFT then relaxed. One cell's values scatter about the glass's. Springs kept the hot anions from pairing. So fast a quench leaves more disorder than a real glass has, and the composition may really crystallise or unmix. VASP then calculated the cells in r²SCAN+rVV10 at one k-point, without spin. A cell counts as relaxed if no force is over 0.15 eV/Å. A learned potential proposes how the ions follow a strain or a field, and directions in which it slides are pinned. That can leave one cell's modulus a fifth too high. The moduli are Voigt's averages, an upper bound. Neighbours are counted within 1.32 times the cation's usual distance to its three nearest anions, and their means are over the cations. The mean bond length averages each kind of bond's median. The formation energy is from the elements' crystals and molecules, whose runs had their own cutoff and k-meshes, with no correction. The electrons' responses are plain r²SCAN's. The spectrum is of independent electrons on a finer mesh, with the empty bands raised by HSE06's shift. Tauc's line is fitted where α is 30,000 to 200,000 per cm, and no gap is given where it ends well below the cells' lowest transitions. The index is at 633 nm, from ε∞ in a finite field, with that spectrum's dispersion.", "check_against_measurements": {"summary": "Against measurements on dense films and bulk glasses of oxides and oxynitrides, this method's mean error, and its root-mean-square error in a change, were: density 1% low and 5% (45 cases); Young's modulus 18% low and 21% (29 cases); index 1% high and 3% (34 cases); dielectric constant κ 3% low and 37% (76 cases); Tauc gap 13% low and 23% (31 cases, and 1 with no value). Over amorphous materials of all sorts, they were 1% high and 2% for 50 bond lengths, and 1% high and 13% for 53 coordination numbers. No formation energy or thermal conductivity was compared.", "properties": {"density": {"bar": "met", "least_change_taken_as_resolved": "12%"}, "Young's modulus": {"bar": "missed, with an error in a change of 21% (23% among films), against a bar of 11% and 64% for predicting no change", "least_change_taken_as_resolved": "26%"}, "refractive index": {"bar": "missed, with an error in a change of 4.1% among films, against a bar of 3.5% and 19% for predicting no change", "least_change_taken_as_resolved": "7%"}, "dielectric constant κ": {"bar": "missed, with an error in a change of 37% (45% among films), against a bar of 15% and 90% for predicting no change", "least_change_taken_as_resolved": "57%"}, "Tauc gap": {"bar": "missed, with an error in a change of 23%, against a bar of 9% and 39% for predicting no change", "least_change_taken_as_resolved": "26%"}, "mean bond length": {"bar": "missed, with an error in a change of 2.7% among films, against a bar of 2% and 22% for predicting no change", "least_change_taken_as_resolved": "4%"}, "mean coordination number": {"bar": "missed, with an error in a change of 13% (15% among films), against a bar of 10% and 69% for predicting no change", "least_change_taken_as_resolved": "17%"}}}, "atoms_in_the_cell": {"Al": 3, "Ca": 13, "N": 5, "O": 58, "Si": 24}, "density_g_per_cm3": 2.65, "youngs_modulus_gpa": 66.938, "mean_coordination": 4.675, "mean_bond_length_angstrom": 1.977, "formation_energy_ev_per_atom": -2.963, "static_dielectric_constant": 7.426, "refractive_index": 1.618, "tauc_gap_ev": 5.715, "bulk_modulus_gpa": 51.179, "shear_modulus_gpa": 26.106, "electronic_dielectric_constant": 2.575, "hse06_gap_between_levels_at_gamma_ev": 4.133, "failures": [], "structure_from_the_learned_potential": {"cubic_cell_side_angstrom": 11.261, "positions_angstrom": {"Al": [[8.346, 3.109, 6.274], [2.38, 2.762, 5.646], [8.12, 9.315, 5.85]], "Ca": [[8.909, 2.841, 2.687], [3.589, 0.729, 4.037], [5.062, 7.79, 3.559], [0.804, 9.299, 7.149], [4.52, 10.694, 0.378], [5.093, 4.935, 5.922], [7.623, 7.472, 0.206], [10.477, 7.309, 4.716], [11.22, 6.506, 10.207], [6.202, 3.29, 0.286], [2.259, 0.951, 8.744], [8.879, 0.322, 0.148], [3.088, 4.719, 9.552]], "N": [[10.681, 9.452, 2.588], [0.795, 4.929, 8.536], [11.193, 5.308, 5.658], [4.336, 10.756, 9.15], [11.122, 3.777, 3.157]], "O": [[8.997, 1.627, 6.824], [10.072, 7.464, 0.603], [2.214, 4.228, 1.788], [1.877, 2.891, 9.867], [4.02, 8.666, 1.136], [0.922, 8.877, 4.74], [2.421, 4.292, 6.513], [6.867, 4.025, 2.276], [5.845, 6.771, 10.282], [11.039, 0.415, 4.285], [9.095, 0.522, 2.543], [10.854, 8.006, 8.535], [4.575, 10.02, 3.901], [0.301, 2.654, 5.662], [4.261, 4.287, 0.097], [4.163, 2.399, 5.922], [7.822, 4.289, 9.925], [6.245, 5.712, 4.347], [3.629, 0.911, 1.797], [5.584, 8.41, 8.173], [9.013, 1.939, 9.342], [9.189, 9.875, 4.651], [1.66, 8.448, 10.961], [10.82, 10.021, 11.241], [0.025, 2.092, 8.424], [4.676, 10.279, 6.534], [6.532, 5.803, 7.953], [6.618, 3.049, 5.991], [10.512, 3.853, 10.353], [1.707, 6.81, 6.911], [7.043, 11.004, 9.615], [1.984, 11.046, 0.172], [4.099, 7.055, 5.655], [8.303, 8.749, 9.081], [8.653, 4.336, 7.432], [8.933, 6.384, 8.989], [2.374, 2.751, 3.891], [5.784, 1.421, 7.838], [8.513, 2.599, 0.474], [5.944, 0.616, 5.154], [9.026, 7.953, 6.61], [7.621, 10.371, 7.111], [6.599, 9.059, 5.059], [8.467, 9.499, 0.872], [1.832, 10.685, 2.829], [1.099, 1.807, 1.761], [3.077, 8.716, 7.671], [11.008, 0.196, 6.93], [5.45, 1.449, 10.563], [9.553, 10.974, 8.829], [1.759, 8.056, 2.336], [4.526, 5.499, 2.458], [2.751, 6.338, 0.523], [6.773, 6.774, 2.079], [1.993, 0.958, 5.934], [4.054, 6.329, 8.183], [1.194, 10.354, 9.102], [9.174, 3.577, 4.832]], "Si": [[2.085, 0.546, 1.625], [8.103, 10.295, 8.612], [3.258, 7.232, 6.969], [5.639, 0.59, 9.235], [0.354, 0.993, 5.667], [4.453, 9.587, 7.969], [2.64, 7.922, 0.95], [5.525, 10.256, 5.157], [5.546, 6.892, 8.763], [10.783, 3.924, 4.788], [9.994, 9.003, 1.057], [1.039, 9.273, 3.183], [9.886, 10.764, 3.492], [9.322, 7.79, 8.219], [1.055, 9.94, 10.61], [9.015, 3.179, 10.335], [3.504, 5.04, 1.28], [1.084, 5.257, 6.886], [1.339, 3.19, 2.679], [9.933, 1.156, 8.042], [7.943, 5.175, 8.531], [6.25, 5.418, 2.775], [5.637, 1.803, 6.262], [0.476, 3.442, 9.258]]}}, "structure_relaxed_by_dft": {"cubic_cell_side_angstrom": 11.253, "positions_angstrom": {"Al": [[8.335, 3.11, 6.269], [2.364, 2.767, 5.634], [8.119, 9.301, 5.852]], "Ca": [[8.891, 2.843, 2.688], [3.595, 0.733, 4.035], [5.048, 7.779, 3.564], [0.814, 9.301, 7.157], [4.535, 10.701, 0.395], [5.061, 4.928, 5.913], [7.611, 7.471, 0.213], [10.504, 7.33, 4.717], [11.247, 6.502, 10.223], [6.192, 3.306, 0.273], [2.275, 0.962, 8.717], [8.869, 0.315, 0.15], [3.092, 4.711, 9.525]], "N": [[10.685, 9.448, 2.594], [0.776, 4.929, 8.528], [11.193, 5.311, 5.641], [4.335, 10.746, 9.157], [11.102, 3.771, 3.145]], "O": [[8.972, 1.62, 6.815], [10.073, 7.455, 0.611], [2.197, 4.217, 1.765], [1.885, 2.888, 9.84], [4.032, 8.665, 1.119], [0.944, 8.889, 4.746], [2.422, 4.29, 6.515], [6.836, 4.001, 2.285], [5.845, 6.739, 10.276], [11.028, 0.413, 4.279], [9.079, 0.516, 2.542], [10.87, 8.012, 8.563], [4.576, 10.013, 3.895], [0.301, 2.66, 5.647], [4.248, 4.282, 0.078], [4.151, 2.395, 5.902], [7.822, 4.292, 9.928], [6.216, 5.708, 4.346], [3.639, 0.927, 1.801], [5.59, 8.403, 8.171], [8.994, 1.932, 9.331], [9.181, 9.856, 4.647], [1.667, 8.45, 10.943], [10.818, 10.016, 11.236], [0.019, 2.083, 8.42], [4.675, 10.265, 6.531], [6.544, 5.801, 7.942], [6.605, 3.061, 6.0], [10.511, 3.831, 10.353], [1.699, 6.812, 6.915], [7.037, 10.997, 9.615], [1.998, 11.034, 0.172], [4.086, 7.061, 5.637], [8.304, 8.741, 9.097], [8.666, 4.312, 7.445], [8.944, 6.38, 8.988], [2.356, 2.74, 3.876], [5.757, 1.436, 7.844], [8.505, 2.588, 0.479], [5.949, 0.612, 5.162], [9.045, 7.958, 6.625], [7.618, 10.359, 7.113], [6.599, 9.04, 5.059], [8.466, 9.49, 0.884], [1.842, 10.691, 2.827], [1.092, 1.804, 1.734], [3.077, 8.71, 7.676], [10.98, 0.193, 6.922], [5.452, 1.452, 10.568], [9.553, 10.963, 8.835], [1.774, 8.066, 2.33], [4.501, 5.476, 2.456], [2.743, 6.337, 0.518], [6.742, 6.753, 2.061], [1.982, 0.963, 5.945], [4.062, 6.322, 8.16], [1.198, 10.373, 9.088], [9.158, 3.58, 4.827]], "Si": [[2.094, 0.554, 1.619], [8.1, 10.286, 8.616], [3.251, 7.231, 6.96], [5.632, 0.588, 9.238], [0.342, 0.995, 5.663], [4.454, 9.581, 7.972], [2.646, 7.923, 0.939], [5.526, 10.241, 5.156], [5.551, 6.882, 8.754], [10.767, 3.934, 4.774], [9.996, 8.995, 1.064], [1.053, 9.277, 3.183], [9.877, 10.751, 3.491], [9.338, 7.792, 8.236], [1.06, 9.944, 10.596], [9.01, 3.169, 10.332], [3.487, 5.029, 1.267], [1.076, 5.257, 6.881], [1.32, 3.185, 2.66], [9.918, 1.152, 8.036], [7.953, 5.172, 8.529], [6.222, 5.402, 2.774], [5.628, 1.807, 6.26], [0.475, 3.439, 9.245]]}}, "run_times": ["melt and quench on the learned potential PET-MAD-S 1.6 (with VASP's single points, to correct its pressure), 6 runs (98 to 103 atoms): 7,583 to 10,697 s each on 4 vCPUs (AMD EPYC).", "r²SCAN+rVV10 relaxation in VASP, 6 runs (98 to 103 atoms): 364 to 1,083 s each on 16 vCPUs (AMD EPYC, Intel Xeon).", "r²SCAN response to a field in VASP, 4 runs (100 to 103 atoms): 941 to 2,026 s each on 16 vCPUs (AMD EPYC, Intel Xeon).", "r²SCAN+rVV10 force constants in VASP, 4 runs (100 to 103 atoms): 545 to 1,341 s each on 16 vCPUs (AMD EPYC, Intel Xeon).", "r²SCAN+rVV10 elastic constants in VASP, 6 runs (98 to 103 atoms): 744 to 2,451 s each on 16 vCPUs (AMD EPYC, Intel Xeon).", "HSE06 levels in VASP, 4 runs (100 to 103 atoms): 184 to 235 s each on 16 vCPUs (AMD EPYC, Intel Xeon).", "r²SCAN optical spectrum in VASP, 4 runs (100 to 103 atoms): 563 to 987 s each on 16 vCPUs (AMD EPYC)."]}